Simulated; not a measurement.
{"formula": "Cs3Sn2Br5Cl2", "space_group": "I4/mmm", "property": "orbital make-up of the electronic states", "method": {"name": "r²SCAN+rVV10, with Löwdin's projections of the states", "program": "our DFT code", "known_error": "In our tests on 61 crystals, our DFT code and VASP agreed within 0.05 eV on a centre and 1 point on a share nine times in ten, but another choice of orbitals often changes a share by 10 to 60% of itself, and typically moves a centre by 0.1 eV, or by 0.3 for an early metal's d and 0.7 for a metal's p."}, "notes": ["Our DFT code projects the states on free atoms' orbitals, made orthogonal by Löwdin's method, and our own script averages over energy, so counts and shares are approximate.", "A shell's centre is the mean energy of the middle 80% of its filled states, over all its element's atoms, and its marks are the means around their 10% and 90% points. Its count includes its share of the bonds, so a formally empty shell has one too.", "Energies are from the valence-band top, and states are counted down to −17 eV. A shell may have gaps between its marks, so its centre is a mean and needn't be a level. Weight in a distant band can pull a mark far out, and the centre too.", "The shares of the highest filled and the lowest empty state are means over any states that are degenerate with them. Those within 0.3 eV can differ, since a flatter band nearby can outweigh that state.", "The rest of the states lies in shells that aren't named, such as most elements' outer s, or in no orbital, as between the atoms. Most metals' empty p shells aren't projected on, so their neighbours' counts and shares take in part of that weight.", "The empty d shell of Cs isn't projected on, so the other atoms' shares take in part of that weight.", "These states are calculated without spin–orbit coupling, which would split Br 4p, Cs 5p and Sn 5p.", "The remaining notes are on the crystal's structure and ground state.", "With spin–orbit coupling a gap in r²SCAN+rVV10 is usually too narrow, so it needn't be nearer the real one than the gap without."], "caution": "The crystal's structure or ground state is in some doubt; see the notes after the results.", "structure": {"cell": {"a": 5.774, "c": 28.54}, "sites": [["Cs", "2a", 0, 0, 0], ["Cs", "4e", 0, 0, 0.1827], ["Sn", "4e", 0, 0, 0.3962], ["Br", "2b", 0, 0, 0.5], ["Br", "8g", 0, 0.5, 0.0994], ["Cl", "4e", 0, 0, 0.3008]], "relaxed_in": "r²SCAN+rVV10", "starting_structure": "a calculated one from the Alexandria database"}, "values": {"filled_shells": {"Cs 5p": {"electrons_per_atom": 6.0, "centre_eV": -9.22, "lower_mark_eV": -9.3, "upper_mark_eV": -9.2}, "Sn 5s": {"electrons_per_atom": 1.9, "centre_eV": -6.12, "lower_mark_eV": -9.6, "upper_mark_eV": -1.3}, "Sn 5p": {"electrons_per_atom": 1.5, "centre_eV": null, "lower_mark_eV": null, "upper_mark_eV": -2.6}, "Br 4p": {"electrons_per_atom": 5.5, "centre_eV": -3.66, "lower_mark_eV": -5.5, "upper_mark_eV": -2.6}, "Cl 3p": {"electrons_per_atom": 5.6, "centre_eV": -3.64, "lower_mark_eV": -4.8, "upper_mark_eV": -3.0}}, "shares_within_0.3_eV_of_the_valence_band_top_percent": {"Br 4p": 41, "Sn 5s": 38, "Cl 3p": 10, "Sn 5p": 8, "the rest": 3}, "shares_within_0.3_eV_of_the_conduction_band_bottom_percent": {"Sn 5p": 82, "Br 4p": 2, "Cl 3p": 2, "the rest": 14}, "shares_of_the_highest_filled_state_percent": {"Br 4p": 45, "Sn 5s": 41, "Cl 3p": 10, "Sn 5p": 2, "the rest": 2}, "shares_of_the_lowest_empty_state_percent": {"Sn 5p": 83, "Cl 3p": 2, "the rest": 15}}, "ground_state": {"method": "r²SCAN+rVV10", "program": "our DFT code", "energy_above_hull_meV_per_atom": 28, "magnetic_order": "none"}, "notes_on_the_results": {"notes": ["Part of Sn 5p lies far down, among the s bands, which pull its lower mark down to −16.0 eV, and can pull its centre too, which comes out at −6.21 eV, so neither is given as a value.", "The highest energy at which Cs 5p holds most of the states is −9.17 eV, and the next band begins 0.35 eV above that.", "The remaining notes are on the crystal's structure and ground state.", "At its size, the gap in r²SCAN+rVV10 is typically 20 to 40% too narrow, by our tests, and can be under half the real one."]}, "run_times": {"this_property": ["Our DFT code, r²SCAN+rVV10 single point with density of states (12 atoms, 5×5×5 k-mesh, 10×10×10 k-mesh for the density of states): 36 s on 16 vCPUs (Intel Xeon)."]}}